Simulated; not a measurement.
{"formula": "CaLaAgTe3", "space_group": "P2_1/m", "property": "point defect", "of": {"defect": "Zr on La's site"}, "method": {"name": "r²SCAN+rVV10 supercell at one k-point, searched from several starting structures in PBEsol, corrected for its size, and set against HSE06's band edges", "program": "VASP 6.6.1, with our DFT code for the band edges and the permittivity, and pydefect 0.10.1 for the correction"}, "notes": ["Charges from +1 to −1 were calculated, in a supercell of 48 atoms whose images lie 11.7 Å apart. There, at one mean-value k-point, away from Γ, VASP relaxed eleven defect structures with PBEsol, and then, with r²SCAN+rVV10, the best at each charge that the defect held. A relaxation stops, often at its first step in the second functional, once it is predicted to gain under 4 meV more in the first or 8 meV in the second, and that gain is counted. One that runs out of steps may have up to 50 meV left. The size correction (after Kumagai and Oba) uses a static permittivity of 12.6 to 17.5 by axis.", "Where Zr has a partly filled d or f shell, its levels are less sure, since r²SCAN misplaces such a shell. Much of the conduction-band bottom lies on La, whose 4f levels r²SCAN+rVV10 misplaces, so the defect's levels are less sure than usual.", "Only the nearest neighbours are listed, so longer bonds may be left out.", "The remaining notes are on the crystal's structure and ground state.", "r²SCAN+rVV10 puts Cu's and Ag's filled d levels too high, so such a compound's gap is typically 0.6 to 1.1 eV too narrow, and can close.", "With spin–orbit coupling a gap in r²SCAN+rVV10 is usually too narrow, so it needn't be nearer the real one than the gap without."], "structure": {"cell": {"a": 8.944, "b": 4.37, "c": 9.805, "beta": 102.97}, "sites": [["Ag", "2e", 0.0803, 0.25, 0.0794], ["Ca", "2e", 0.6685, 0.25, 0.6651], ["La", "2e", 0.1865, 0.25, 0.7419], ["Te", "2e", 0.0867, 0.25, 0.3697], ["Te", "2e", 0.5815, 0.25, 0.3374], ["Te", "2e", 0.7459, 0.25, 0.9963]], "relaxed_in": "r²SCAN+rVV10", "starting_structure": "a calculated one from the Alexandria database"}, "values": {"host_band_gap_eV": 1.25, "stable_charges": [1, 0], "transition_levels": [{"charges": "+1/0", "above_valence_band_eV": 1.02, "below_conduction_band_eV": 0.23}], "formation_energy_with_fermi_level_at_valence_band_top_eV": {"+1": 0.52, "0": 1.55, "-1": 3.0}, "formation_energy_with_fermi_level_in_mid_gap_eV": 1.15, "growth_for_these_energies": {"favours_the_defect": "most", "chemical_potentials_from_elements_at_0_K_eV": {"Zr": -2.46, "La": -4.22}, "in_equilibrium_with": ["the phases into which the crystal would decompose, in its place", "solid LaTe₂ from the Materials Project", "solid ZrTe₂ from the Materials Project"]}, "unpaired_electrons": {"+1": 0, "0": 1}, "capture_of_a_carrier": {"charge_before": 0, "captures": "hole", "zero_phonon_line_eV": 1.03, "relaxation_energy_eV": 0.24, "mean_phonon_energy_meV": 15, "huang_rhys_factor": 15.5, "classical_barrier_to_nonradiative_capture_eV": 0.66, "emission_peak_if_radiative_eV": 0.79, "emission_width_at_300_K_eV": 0.26}}, "ground_state": {"method": "r²SCAN+rVV10", "program": "our DFT code", "energy_above_hull_meV_per_atom": 21, "magnetic_order": "none"}, "notes_on_the_results": {"notes": ["Aligned by the mean electrostatic potential, HSE06's valence-band top lies 0.23 eV below r²SCAN+rVV10's, and its conduction-band bottom 0.07 eV above r²SCAN+rVV10's, whose gap is 0.95 eV with the supercell's settings. These values leave out spin–orbit coupling, which narrows the ground state's gap by 0.20 eV. Unless it is said below, a deep level stays put while those edges move, so its depth changes by that edge's shift.", "No negative state was found to be stable in the gap (though the crossing (0/−1) lies only 0.20 eV inside the conduction band).", "At a charge of +1, it has 7 Te at 2.99 to 3.58 Å and 3 Ag at 3.64 to 3.91 Å, where La had 7 Te at 3.23 to 3.56 Å and 3 Ag at 3.64 to 3.93 Å. At a charge of 0, with one unpaired electron and 83% of the atoms' spin on one Zr, it has 7 Te at 3.09 to 3.58 Å and 3 Ag at 3.67 to 3.93 Å, where La had 7 Te at 3.23 to 3.56 Å and 3 Ag at 3.64 to 3.93 Å.", "These energies put the crystal 21 meV per atom above its competing phases of other formulas, which is within the functional's error, so it is taken as level with them, which narrows the chemical potentials' range or fixes them.", "At a charge of 0 the defect can capture a hole from the valence-band top, which frees 1.03 eV. The atoms then move, by 2.7 amu^½ Å in mass-weighted distance, and give 0.24 eV to phonons, so the emission peaks at 0.79 eV. Of that relaxation, 0.10 eV is the correction for the cell's size, mostly for the ions' polarisation beyond it. The motion and its forces are only those within the cell. By the forces that set off that motion, the phonons' mean energy is 15 meV, and so the Huang–Rhys factor is 16. That makes the band 0.14 eV wide at half its height in the cold, and 0.26 eV at 300 K. The two states' parabolas cross 0.66 eV up, which is the classical barrier to capture without light. Any error in HSE06's gap passes into these energies. Stiff modes rule the phonons' mean energy, so the Huang–Rhys factor is a lower bound. In our tests in GaN, this method's emission peaks were 0.15 to 0.9 eV too low."], "on_the_method": {"known_error": "Twenty donors' levels were 0.15 eV from measured ones on average, but the seven deeper than 0.1 eV were 0.4 off and the worst 1.4; formation energies were 0.5 eV off for Schottky and Frenkel pairs, nearly all in halides, and a like calculation of neutral oxygen vacancies was 0.8 eV off."}}, "run_times": {"this_property": ["Our DFT code, r²SCAN single point, 2 runs (12 atoms): 14 s (24 k-points) and 23 s (100 k-points) on 4 vCPUs (AMD EPYC).", "Our DFT code, r²SCAN single point with band energies, 2 runs (12 atoms, 72 k-points): 11 s (bands at 33 k-points) and 19 s (bands at 124 k-points) on 16 vCPUs (AMD EPYC).", "Our DFT code, r²SCAN single point with band energies, 2 runs (12 atoms): 15 s (48 k-points, bands at 4 k-points) and 20 s (72 k-points, bands at 22 k-points) on 4 vCPUs.", "Our DFT code, HSE06 single point with band energies (12 atoms, 48 k-points, bands at 3 k-points): 2.3 min on 32 vCPUs (Intel Xeon).", "Our DFT code, HSE06 single point (12 atoms, 48 k-points): 97 s on 32 vCPUs (Intel Xeon).", "Our DFT code, r²SCAN DFPT Γ-point phonons, permittivity and Born charges with their ground state (12 atoms, 72 k-points, further k-points of its own for the field's response): 1.9 min on 16 vCPUs (AMD EPYC).", "pydefect, finite-size charge corrections, 20 runs: 1 to 3 s each on 4 vCPUs (AMD EPYC), summing to 45 s.", "Its runs, timed or not, include those on the perfect crystal, and any on an element, but not those behind its hull of competing phases."]}}